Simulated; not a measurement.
{"formula": "GaVO4", "space_group": "C2/m", "property": "lattice thermal conductivity", "of": {"temperature_K": 600}, "method": {"name": "the phonons' Boltzmann equation with three-phonon, four-phonon and isotope scattering, and wave-like tunnelling between branches, on forces from r²SCAN", "program": "The DFT code, phono3py 4.13 and FourPhonon 1.3, with our own scripts for the force constants", "known_error": "In our tests near 300 K, some in PBEsol, crystals that were too anharmonic for this method or had imaginary modes came out at 0.3 to 4 times the measured value."}, "notes": ["The crystal is taken as perfectly ordered, and any mixing of its elements on one kind of site, as in a solid solution, would usually lower the conductivity, and greatly if their masses differ widely.", "An element's sites are numbered in the order in which the structure lists them.", "Wavevectors q are in the reciprocal axes of the conventional cell.", "The remaining notes are on the crystal's structure and ground state.", "In our tests on thirteen oxides of pentavalent V, the gap in r²SCAN was from 13% narrower than the measured one to 30% wider, and more often wider."], "caution": "Some of these results are doubtful; see the notes after them.", "structure": {"cell": {"a": 12.028, "b": 3.615, "c": 6.548, "beta": 107.58}, "sites": [["Ga", "4i", 0.1991, 0, 0.3076], ["V", "4i", 0.0996, 0, 0.7348], ["O", "4i", 0.0488, 0, 0.3491], ["O", "4i", 0.1366, 0, 0.9978], ["O", "4i", 0.2557, 0, 0.6515], ["O", "4i", 0.3712, 0, 0.3046]], "relaxed_in": "r²SCAN", "starting_structure": "a calculated one from the Alexandria database"}, "values": {"conductivity_W_per_m_K": null}, "ground_state": {"method": "r²SCAN", "program": "dft", "energy_above_hull_meV_per_atom": 24, "magnetic_order": "none"}, "notes_on_the_results": {"notes": ["The conductivity isn't settled, since at 600 K the calculated widths of its phonons are on average 9.2% of their frequencies, and we trust this perturbation theory only up to 8%. The fitted force constants give no imaginary phonon.", "The solution itself came to 3.09 W/(m K), as a mean over directions. That and the figures below may be far off, and count as no values. In our tests, crystals that were too anharmonic mostly came out at 0.4 to 0.9 times their measured conductivities, but CuI at 4 times. The force constants were fitted to the forces in 118 randomly displaced supercells, with Born charges found by perturbation theory with r²SCAN.", "By direction, the solution came to 2.55 W/(m K) along a, 4.30 along b and 2.40 along c.", "The heat capacity is 3.32 MJ/(m³ K). In displacements as large as classical thermal motion's, the cubic forces are 19% of the harmonic ones. The strongest bonds set that figure, which says little of a loosely held atom. Over all the modes, most of which carry little heat, the phonons' widths are on average 9.2% of their frequencies. Four-phonon collisions make 20% of the scattering of those that carry the heat.", "Half of the heat is carried by phonons below 79 cm⁻¹, and nine tenths below 607, in a spectrum that reaches 1056. Half is carried by free paths of over 5.3 nm, in modes that hold 0.90% of the heat capacity. Half is carried by phonons that are faster than 3.6 km/s, and half by those that live longer than 1.4 ps. These medians follow whichever modes still carry the heat, so more scattering can raise them.", "By frequency, in steps of 100 cm⁻¹ from zero, the shares of the heat are 56, 15, 6, 6, 3, 3, 5 and 1%, with 4% above 800. By branch, counted from the lowest at each wavevector, the first 6 carry 20, 29, 10, 2, 2 and 2%, and the other 30 together 35%.", "These are the 8 modes with the largest shares of the heat on this mesh of 910 wavevectors, each with its number of equivalent wavevectors, its frequency, speed and lifetime, and their joint share: branch 2 at q = (1/5, 0, 0), ×2, 23 cm⁻¹, 3.8 km/s, 76 ps, 5.2%; branch 1 at q = (0, 1/13, 0), ×2, 25 cm⁻¹, 3.6 km/s, 42 ps, 3.5%; branch 2 at q = (0, 0, 1/7), ×2, 29 cm⁻¹, 3.6 km/s, 41 ps, 3.5%; branch 2 at q = (0, 1/13, 0), ×2, 27 cm⁻¹, 3.9 km/s, 29 ps, 2.9%; branch 1 at q = (0, 0, 1/7), ×2, 27 cm⁻¹, 3.5 km/s, 33 ps, 2.5%; branch 2 at q = (1/5, 0, −1/7), ×2, 31 cm⁻¹, 3.7 km/s, 26 ps, 2.3%; branch 1 at q = (0, 1/13, 1/7), ×4, 38 cm⁻¹, 3.8 km/s, 14 ps, 2.0%; branch 2 at q = (1/5, 0, 1/7), ×2, 42 cm⁻¹, 3.6 km/s, 25 ps, 1.5%. The modes nearest Γ also stand for the longer waves that the mesh misses, so their shares, and those of the lowest frequencies, depend on the mesh. The four-phonon rates are sampled at random, so the lifetime and share of a mode that is scattered mostly that way can be far off.", "It would be 19% higher without four-phonon scattering, the same with one isotope of each element, and 1% lower by relaxation times, which treat every collision as resisting the flow. Tunnelling between modes gives 32% of it, or 0.99 W/(m K), which is left out of the shares of the heat above. Our own correction for the longest sound waves, which phono3py's mesh samples poorly, gives 9% of the conductivity. In grains of 100 nm, whose walls scatter every phonon, it is 2.66 W/(m K), or 86% as much. Of the heat in those grains, tunnelling aside, half is carried below 130 cm⁻¹ and nine tenths below 646, and the lowest three branches carry 49%. With the bulk crystal's tunnelling, the conductivity within such a grain is 2.10 W/(m K) along a, 3.89 along b and 1.98 along c. Tunnelling isn't calculated again for the mean values without four-phonon scattering, with one isotope of each element and in grains, but is held at 0.99 W/(m K).", "By the fitted force constants, the lowest optical mode at Γ is 108 cm⁻¹, moving the atoms mostly along b, with 88% of its kinetic energy on V; and the lowest mode of the waves that double the cell, at q = (0, 0, 1/2), is 70 cm⁻¹, moving the atoms mostly along a, with 46% of its kinetic energy on Ga, 28% on O (12% on O1) and 26% on V.", "At 600 K its phonons are strongly damped. Heat then also shifts their frequencies, which is left out, and can change the value by a third or more.", "A separate calculation of its harmonic spectrum, by frozen waves, found no imaginary mode at its own wavevectors.", "The remaining notes are on the crystal's structure and ground state.", "The crystal lies 24 meV per atom above another structure of this formula, one built by analogy with a form of InVO₄, in space group Cmcm."]}, "run_times": {"this_property": ["Drawing of randomly displaced supercells: 2 s on 4 vCPUs (AMD EPYC).", "r²SCAN single point, 88 runs: from 13 s (48 atoms, 4 k-points) to 31 s (48 atoms, 2×2×2 k-mesh) on 4 vCPUs (AMD EPYC), summing to 32 min.", "r²SCAN single point, 34 runs (60 atoms): from 9 s to 14 s (both of those: 2×2×2 k-mesh) on 16 vCPUs (AMD EPYC), summing to 7.0 min.", "r²SCAN DFPT permittivity and Born charges with their ground state (12 atoms, 108 k-points, further k-points of its own for the field's response): 12 s on 16 vCPUs (AMD EPYC).", "phono3py and FourPhonon, phonon Boltzmann transport with three-phonon scattering and randomly sampled four-phonon processes, after a fit of force constants to given forces (12 atoms, 910 three-phonon q-points): 6.7 min on 16 vCPUs (Intel Xeon).", "Together these used 5.9 vCPU-hours."]}}